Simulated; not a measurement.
{"formula": "LiScAs2O7", "space_group": "C2", "property": "orbital make-up of the electronic states", "method": {"name": "r²SCAN, with Löwdin's projections of the states", "program": "our DFT code", "known_error": "In our tests on 61 crystals, our DFT code and VASP agreed within 0.05 eV on a centre and 1 point on a share nine times in ten, but another choice of orbitals often changes a share by 10 to 60% of itself, and typically moves a centre by 0.1 eV, or by 0.3 for an early metal's d and 0.7 for a metal's p."}, "notes": ["Our DFT code projects the states on free atoms' orbitals, made orthogonal by Löwdin's method, and our own script averages over energy, so counts and shares are approximate.", "A shell's centre is the mean energy of the middle 80% of its filled states, over all its element's atoms, and its marks are the means around their 10% and 90% points. Its count includes its share of the bonds, so a formally empty shell has one too.", "What a shell has below the lowest energy that is counted, as in the 2s bands of N, O and F, is left out, so its count can be short.", "Energies are from the valence-band top, and states are counted down to −12 eV, or −17 for As 4s. A shell may have gaps between its marks, so its centre is a mean and needn't be a level. Weight in a distant band can pull a mark far out, and the centre too.", "The shares of the highest filled and the lowest empty state are means over any states that are degenerate with them. Those within 0.3 eV can differ, since a flatter band nearby can outweigh that state.", "The d shell of Sc is wide enough to take in part of the neighbours' states, so its weight in the filled states can be too high.", "The remaining notes are on the crystal's structure and ground state.", "The gap in r²SCAN is typically 20 to 30% too narrow, by our tests."], "caution": "Some of these results are doubtful; see the notes after them.", "values": {"filled_shells": {"Sc 3d": {"electrons_per_atom": 1.1, "centre_eV": -2.67, "lower_mark_eV": -5.7, "upper_mark_eV": -0.8}, "As 4s": {"electrons_per_atom": 0.5, "centre_eV": -8.32, "lower_mark_eV": -9.5, "upper_mark_eV": -6.5}, "As 4p": {"electrons_per_atom": 1.2, "centre_eV": -4.5, "lower_mark_eV": -6.7, "upper_mark_eV": -2.5}, "O 2p": {"electrons_per_atom": 5.0, "centre_eV": -2.09, "lower_mark_eV": -5.5, "upper_mark_eV": -0.4}}, "shares_within_0.3_eV_of_the_valence_band_top_percent": {"O 2p": 98, "Sc 3d": 1, "the rest": 1}, "shares_within_0.3_eV_of_the_conduction_band_bottom_percent": {"As 4s": 26, "O 2p": 23, "Sc 3d": 5, "As 4p": 2, "the rest": 44}, "shares_of_the_highest_filled_state_percent": {"O 2p": 99, "the rest": 1}, "shares_of_the_lowest_empty_state_percent": {"As 4s": 25, "O 2p": 20, "Sc 3d": 3, "As 4p": 1, "the rest": 51}}, "structure": {"cell": {"a": 6.794, "b": 8.557, "c": 4.857, "beta": 103.97}, "sites": [["Li", "2a", 0, 0, 0], ["Sc", "2a", 0, 0.3798, 0], ["As", "4c", 0.2161, 0.7141, 0.409], ["O", "2b", 0, 0.7861, 0.5], ["O", "4c", 0.1116, 0.1957, 0.2814], ["O", "4c", 0.1755, 0.5415, 0.2506], ["O", "4c", 0.2475, 0.857, 0.1872]], "relaxed_in": "r²SCAN", "starting_structure": "a calculated one from the Materials Project"}, "ground_state": {"method": "r²SCAN", "program": "our DFT code", "energy_above_hull_meV_per_atom": 0, "magnetic_order": "none"}, "notes_on_the_results": {"notes": ["The rest of the states lies in shells that aren't named, such as most elements' outer s, or in no orbital, as between the atoms. At the conduction-band bottom it is so large that the named shells are a poor description. Most metals' empty p shells aren't projected on, so their neighbours' counts and shares take in part of that weight."]}, "run_times": {"this_property": ["Our DFT code, r²SCAN single point with density of states (11 atoms, 150 k-points, 1,452-point k-mesh for the density of states): 26 s on 16 vCPUs (AMD EPYC)."]}}